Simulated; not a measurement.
{"formula": "Ti2Nb4C3Sb3", "space_group": "C2/c", "property": "relaxed structure and formation energy", "method": {"name": "r²SCAN", "program": "dft", "known_error": "On compounds other than oxides and halides in our tests, it missed measured formation enthalpies by 0.06 eV per atom and volumes by 1.6% on average. Its competing phases and elements may have used any of our builds. Put on one zero, their energies agreed within 0.13 meV per atom in nine of ten, but about one magnetic run in fifty ended in another state."}, "notes": ["A learned potential took the relaxation's first steps, and DFT finished it. No distortion of lower symmetry was looked for, except any that an order of spins or orbitals brings, so the crystal may be unstable against one.", "The values with spin–orbit coupling rest on a further run, with no atom moved. All the others leave it out.", "The hull is built from a list of measured and predicted phases of these elements, in the same method. Most of those were relaxed by a learned potential and then loosely by DFT, which in a few left the potential's cell as it was.", "In our tests the cohesive energies of 22 transition metals missed by 0.4 eV per atom on average, and a compound carries its elements' errors in proportion.", "The states at the Fermi level are averaged over about 0.1 eV.", "A label such as Nb1 counts that element's sites, in the structure's order.", "Our list of phases has no other structure of this formula, so none was compared."], "values": {"formation_energy_eV_per_atom": -0.6, "energy_above_hull_meV_per_atom": 30, "cohesive_energy_eV_per_atom": 6.06, "band_gap_eV": 0.0, "states_at_fermi_level_per_eV_per_atom": 0.32, "unenhanced_sommerfeld_coefficient_mJ_per_K2_per_mol_of_atoms": 0.75, "density_g_per_cm3": 7.68, "volume_Å3_per_atom": 15.66, "magnetic_order": "none", "formation_energy_with_spin_orbit_eV_per_atom": -0.6, "band_gap_with_spin_orbit_eV": 0.0, "states_at_fermi_level_with_spin_orbit_per_eV_per_atom": 0.32, "dimensions_of_bonding": 3, "is_polar": false, "nearest_neighbours_Å": {"Ti–C": 2.17, "Nb–C": 2.21, "Ti–Sb": 2.86}, "neighbours": {"Ti": "3 C (2 at 2.17 and 1 at 2.21 Å), 3 Sb (2 at 2.86 and 1 at 2.87 Å), 8 Nb (2 at 2.88 to 2.89 and 6 at 3.35 to 3.36 Å) and 1 Ti at 2.89 Å", "Nb1 and Nb2": "3 C at 2.21 to 2.25 Å, 5 Nb (2 at 2.87 to 2.88 and 3 at 3.35 to 3.36 Å), 4 Ti (1 at 2.88 to 2.89 and 3 at 3.35 to 3.36 Å) and 3 Sb at 2.90 to 2.91 Å", "C1": "4 Nb at 2.21 Å and 2 Ti at 2.21 Å [CNb₄Ti₂ octahedron, angles 81 to 99°]", "C2": "2 Ti at 2.17 Å and 4 Nb (2 at 2.21 and 2 at 2.25 Å) [CTi₂Nb₄ octahedron, angles 79 to 100°]", "Sb1 and Sb2": "2 Ti at 2.86 to 2.87 Å, 4 Nb at 2.90 to 2.91 Å and 6 Sb at 3.29 to 3.39 Å"}, "lowest_mixture_of_other_formulas": [{"formula": "Ti5NbC6", "space_group": "C2/m", "share_of_atoms": 0.4, "formation_energy_eV_per_atom": -0.95, "structure_is_from": "Alexandria"}, {"formula": "Nb5Sb4", "space_group": "I4/m", "share_of_atoms": 0.345, "formation_energy_eV_per_atom": -0.367, "structure_is_from": "the Materials Project"}, {"formula": "NbSb2", "space_group": "C2/m", "share_of_atoms": 0.145, "formation_energy_eV_per_atom": -0.319, "structure_is_from": "the Materials Project"}, {"formula": "Nb6C5", "space_group": "C2/m", "share_of_atoms": 0.11, "formation_energy_eV_per_atom": -0.699, "structure_is_from": "the Materials Project"}], "energy_above_that_mixture_meV_per_atom": 30}, "structure": {"cell": {"a": 10.047, "b": 5.814, "c": 13.291, "beta": 104.57}, "sites": [["Ti", "8f", 0.0555, 0.0834, 0.9167], ["Nb", "8f", 0.111, 0.4169, 0.0828], ["Nb", "8f", 0.2223, 0.4165, 0.4173], ["C", "4c", 0.25, 0.25, 0], ["C", "8f", 0.0807, 0.242, 0.5], ["Sb", "4e", 0, 0.59, 0.25], ["Sb", "8f", 0.1634, 0.0807, 0.2496]], "relaxed_in": "r²SCAN", "before_relaxation": {"source": "a calculated one from the Open Quantum Materials Database", "space_group": "C2/c", "cell": {"a": 10.049, "b": 5.807, "c": 13.435, "beta": 104.44}, "sites": [["Ti", "8f", 0.0554, 0.083, 0.9174], ["Nb", "8f", 0.111, 0.4157, 0.083], ["Nb", "8f", 0.2228, 0.4168, 0.4171], ["C", "4c", 0.25, 0.25, 0], ["C", "8f", 0.0813, 0.2439, 0.5], ["Sb", "4e", 0, 0.5899, 0.25], ["Sb", "8f", 0.1631, 0.0794, 0.2497]]}}, "notes_on_the_results": {"notes": ["Through its 3 C, Ti shares edges with 1 Ti and 2 Nb, and corners with 1 Ti (Ti–C–Ti 180°) and 8 Nb. Through its 3 C, each Nb shares edges with 1 Ti and 2 Nb, and corners with 4 Ti and 5 Nb (Nb–C–Nb 97 to 180°). That count leaves out Sb.", "The formation energy is relative to ω-Ti (lower in r²SCAN than its usual form), bcc Nb, graphite and rhombohedral Sb.", "No lower state came from starting with parallel or opposed spins."]}, "run_times": {"relaxation_and_ground_state": ["The learned potential PET-MAD, first guess at the structure, which DFT may not use (24 atoms): 13 s on 4 vCPUs (AMD EPYC).", "r²SCAN single point, 12 runs: from 9 s (24 atoms, 30 k-points, spin-polarised) to 79 s (48 atoms, 50 k-points, spin-polarised, light settings) on 16 vCPUs (Intel Xeon), summing to 6.9 min.", "r²SCAN relaxation (24 atoms, 120 k-points, 6 steps): 35 s on 16 vCPUs (Intel Xeon).", "r²SCAN single point with band energies (24 atoms, 144 k-points, bands at 183 k-points): 63 s on 16 vCPUs (Intel Xeon).", "r²SCAN single point with density of states (24 atoms, 50 k-points, 400-point k-mesh for the density of states): 37 s on 16 vCPUs (Intel Xeon).", "r²SCAN+SOC single point with density of states (24 atoms, 50 k-points, 400-point k-mesh for the density of states): 86 s on 16 vCPUs (Intel Xeon).", "Together these used 2.8 vCPU-hours."]}}